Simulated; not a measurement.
{"formula": "LaAu3", "space_group": "Fm-3m", "property": "optical response and colour of a metal", "method": {"name": "r²SCAN", "program": "dft", "known_error": "In our tests on 21 metals, its reflectance near 633 nm missed the measured one by 4 percentage points in the median, but by 19 to 28 in copper, TiN and AuAl₂, and in an earlier test by 38 in VN."}, "notes": ["The spectrum is that of independent particles, without local fields or spin–orbit coupling. The free electrons' damping isn't calculated, but taken as 0.1 eV. The transitions between bands are smeared by 0.1 eV, and their lifetimes, which would smooth peaks and dips, are left out.", "A reflectance is a flat surface's at normal incidence, and the colour is that of its mirror reflection in daylight. They and ε are means over polarisations. The film is free-standing and has that mean ε, and the sunlight is AM1.5G. The sphere is far smaller than the wavelength, and a value for a range is a mean over photon energy.", "r²SCAN puts the filled d bands of Au too high, so any transitions from them begin too low, in a true metal by some tenths of an eV. r²SCAN misplaces the f levels of La, so the transitions from or to them are unreliable.", "The lowest plasmon is taken as the first energy at which ε₁ rises through zero with an ε₂ under 2, or under 5 if that zero is sharp. The strongest peak of energy loss can lie far higher. Over 8 eV ε₁ often grazes zero, so the plasmon can be many eV wide, and another zero could have counted. Its energy hasn't been tested against measurement."], "caution": "The crystal's structure or ground state is in some doubt; see the notes after the results.", "values": {"unscreened_plasma_energy_of_free_electrons_eV": 4.75, "lowest_plasmon_eV": 11.45, "interband_onset_eV": null, "reflectance_percent": {"450 nm": 50, "550 nm": 70, "633 nm": 75, "650 nm": 75}, "permittivity_at_633_nm": {"ε1": -17, "ε2": 16}, "interband_ε2": {"0.5 eV": 58, "0.75 eV": 37, "1 eV": 30, "1.25 eV": 38, "1.5 eV": 40, "2 eV": 14, "3 eV": 4.7, "5 eV": 7.1}, "plasmonic_quality_−ε1/ε2_at_633_nm": 1.1, "colour_CIELAB": {"L*": 87, "a*": -3, "b*": 18, "C*": 18}, "sunlight_absorbed_by_an_opaque_piece_percent": 35, "daylight_through_a_10_nm_film_percent": 35, "absorption_of_a_small_sphere_in_water_um2_per_um3": {"400 to 700 nm": 30, "700 to 1350 nm": 3.8}, "mean_interband_ε2_from_800_to_2500_nm": 38}, "structure": {"cell": {"a": 7.102}, "sites": [["La", "4a", 0, 0, 0], ["Au", "4b", 0.5, 0.5, 0.5], ["Au", "8c", 0.25, 0.25, 0.25]], "relaxed_in": "r²SCAN", "starting_structure": "a calculated one from the Alexandria database"}, "ground_state": {"method": "r²SCAN", "program": "dft", "energy_above_hull_meV_per_atom": 69, "magnetic_order": "none"}, "notes_on_the_results": {"notes": ["The mean ε₁ first rises through zero at 1.03 eV, but with an ε₂ of 34 that is too damped to count as a plasmon. The lowest zero that is sharp, or has little loss, is the plasmon at 11.45 eV.", "Up to 8 eV, the mean ε₂ of the transitions between bands has local peaks of 62 at 0.4 eV, 41 at 1.5 eV and 10 at 3.7 eV. It is already over 1 at 0.3 eV, the lowest energy that is looked at, so no onset is given. A clear window, in which it stays under 1 just above the plasmon, is looked for only where the plasmon lies under 5 eV.", "Between 0.5 and 5 eV, a small sphere of it in water absorbs with its most prominent peak at 2.83 eV, where its cross-section for each volume is 56 μm² per μm³ and ε is −2.5 + 5.2i. The sphere's plasmon needs ε₁ near −3.5 and a small ε₂.", "The remaining notes are on the crystal's structure and ground state.", "The crystal lies 69 meV per atom above another structure of this formula, one from our own calculations in space group P2_1/m."]}, "run_times": {"this_property": ["r²SCAN single point with independent-particle optics (4 atoms, 9×9×9 k-mesh, 73 bands, k·p interpolation between the k-points): 15 s on 4 vCPUs (AMD EPYC)."]}}